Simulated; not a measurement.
{"series": "XPS lines: the O vacancy in a stack of amorphous HfO₂ on monolayer MoS₂, by its depth at interface 1, monolayer MoS₂ under amorphous HfO₂", "what_changes": "its depth. The atom with the hole differs too, as each member says", "about": "These values are gathered from the members' own records, and the series may have further members that aren't given here. A pair of members is compared in the methods that have both. The methods disagree on it if two put it in opposite orders, each by more than any stated margin, and it's otherwise too close to tell if one is within that margin. Signs are counted likewise. A percentage is null where the mean size is within the margin. Agreement between methods doesn't show that they're right.", "quantities": [{"quantity": "the change that the defect makes in an atom's Hf 4f binding energy, in eV, with the defect in charge +2", "methods_and_checks": ["XPS binding energies by ΔSCF in VASP 6.6.1, with plane waves to 420 eV and PAW potentials, in the screened hybrid HSE06, the meta-GGA r²SCAN and the GGA PBEsol, each self-consistent. A binding energy is the total energy with one core electron taken from one atom, less the ground state's, with the atoms held. The valence electrons relax about the hole. The hole is spherical and has no spin, and the other core electrons are frozen, so there are no multiplets, spin–orbit splittings, satellites or widths. The structures were relaxed beforehand in our DFT code's HSE06 with D3(BJ). The runs have the one k-point (¼, ¼, ¼). The electron leaves the cell, and the hole's periodic images are removed by this study's own solution of Komsa and Pasquarello's model, with the layers' calculated optical permittivities. That leaves a lone hole at its nearest interface, with the thick layer on each side going on for ever, and with any layer of under 8.5 Å between them as it is. No layer has free carriers. That model has 0.9 Å of vacuum on each side of the monolayer, which best fitted the calculated potential about holes in such stacks. The defect has the lowest form that a search found near its site, from starts that were built by rule or proposed by learned potentials. It's named as it was built, and its bonds show what it became. Only a few of the added and near atoms have a hole. Most near ones were picked for a bond to an added atom or for the largest change of their potential in our DFT code, so they aren't typical. Each charge has the spin that a search for lower electronic states found in our DFT code, and keeps it with the hole. Of the charges that stayed at the defect, those given are up to three that HSE06 has lowest as the Fermi level crosses the gap of monolayer MoS₂, with the one at its top, and the neutral one of a bare O vacancy. None under −4 was tried, and those over +4 only for some impurities and added protons. The defect's own images are removed by that model too, with static permittivities, and its cell is lined up with the clean stack at the far atoms. Each binding energy is calculated as a difference from the same line in a gas. A shift uses no measured value. The valence edge of monolayer MoS₂ is the lone sheet's, at the layer's middle in the clean stack, in each functional's own bands, and a crystal's includes spin–orbit coupling. Its distance from this cell's last filled level is our DFT code's, with r²SCAN's for PBEsol. A measurement from the Fermi level is higher by that level's height over the edge. Against measurements, this study's HSE06 values (r²SCAN's at metals) were off on average by 0.32 eV (28.4%) in 55 shifts of atoms at interfaces or defects (with the right sign in 50 of the 51 of 0.3 eV or more), 0.33 eV (12.1%) in 16 shifts between layers (with the right sign in 16 of the 16 of 0.3 eV or more) and 0.42 eV (42% of a typical shift of 1 eV) in 38 lines counted from another element's or from a metal's Fermi level. Our marks are 25% with nine right signs in ten for each of the first two groups, and 0.5 eV for the third. By those, the first misses. Without GeO₂'s values, whose miss led us to change Ge's PAW file, the first group was 0.29 eV (26.6%) off, and the first misses. 49 more measured values have no calculated one. A measured peak's assignment to a bonding is itself often inferred, and some were measured on another shell, as Ga's and Ge's 3d. As a test of the frozen core, HSE06's shifts between gas molecules were set against all-electron ΔSCF in PySCF: Hf 4f was, on average over 3 shifts, 0.29 eV (21%) too large. Each value is one atom's, in one small model, and atoms of one bonding differ by a few tenths of an eV in a glass. The core is frozen but for the hole."], "members": [{"member": "a vacancy of O (built at O160), 1.1 Å into the amorphous HfO₂ from interface 1: Hf69, 1.9 Å from the defect's centre, with bonds to six O", "note": "With the defect in charge +2, the defect has rebonded, and left the site at which it was built.", "HSE06": 0.97, "r²SCAN": 0.92}, {"member": "a vacancy of O (built at O160), 1.1 Å into the amorphous HfO₂ from interface 1: Hf75, 2.5 Å from the defect's centre, with bonds to six O", "note": "With the defect in charge +2, the defect has rebonded, and left the site at which it was built.", "HSE06": 0.96}, {"member": "a vacancy of O (built at O124), 2.1 Å into the amorphous HfO₂ from interface 1: Hf69, 2.6 Å from the defect's centre, with bonds to five O", "r²SCAN": 0.44, "PBEsol": 0.43}, {"member": "a vacancy of O (built at O166), 3.1 Å into the amorphous HfO₂ from interface 1: Hf83, 2.2 Å from the defect's centre, with bonds to five O", "HSE06": 0.85, "r²SCAN": 0.78, "PBEsol": 0.71}, {"member": "a vacancy of O (built at O129), 4.2 Å into the amorphous HfO₂ from interface 1: Hf86, 2.5 Å from the defect's centre, with bonds to six O", "HSE06": 0.85, "r²SCAN": 0.8}, {"member": "a vacancy of O (built at O172), 5.1 Å into the amorphous HfO₂ from interface 1: Hf93, 2.5 Å from the defect's centre, with bonds to seven O", "note": "With the defect in charge +2, 9 bonds beyond the defect's own atoms have formed or broken, so the changes include a rearrangement of the stack."}, {"member": "a vacancy of O (built at O159), 6.1 Å into the amorphous HfO₂ from interface 1: Hf88, 2.4 Å from the defect's centre, with bonds to six O", "note": "With the defect in charge +2, 10 bonds beyond the defect's own atoms have formed or broken, so the changes include a rearrangement of the stack."}]}, {"quantity": "the change that the defect makes in an atom's Hf 4f binding energy, in eV, with the defect in charge 0", "methods_and_checks": ["XPS binding energies by ΔSCF in VASP 6.6.1, with plane waves to 420 eV and PAW potentials, in the screened hybrid HSE06, the meta-GGA r²SCAN and the GGA PBEsol, each self-consistent. A binding energy is the total energy with one core electron taken from one atom, less the ground state's, with the atoms held. The valence electrons relax about the hole. The hole is spherical and has no spin, and the other core electrons are frozen, so there are no multiplets, spin–orbit splittings, satellites or widths. The structures were relaxed beforehand in our DFT code's HSE06 with D3(BJ). The runs have the one k-point (¼, ¼, ¼). The electron leaves the cell, and the hole's periodic images are removed by this study's own solution of Komsa and Pasquarello's model, with the layers' calculated optical permittivities. That leaves a lone hole at its nearest interface, with the thick layer on each side going on for ever, and with any layer of under 8.5 Å between them as it is. No layer has free carriers. That model has 0.9 Å of vacuum on each side of the monolayer, which best fitted the calculated potential about holes in such stacks. The defect has the lowest form that a search found near its site, from starts that were built by rule or proposed by learned potentials. It's named as it was built, and its bonds show what it became. Only a few of the added and near atoms have a hole. Most near ones were picked for a bond to an added atom or for the largest change of their potential in our DFT code, so they aren't typical. Each charge has the spin that a search for lower electronic states found in our DFT code, and keeps it with the hole. Of the charges that stayed at the defect, those given are up to three that HSE06 has lowest as the Fermi level crosses the gap of monolayer MoS₂, with the one at its top, and the neutral one of a bare O vacancy. None under −4 was tried, and those over +4 only for some impurities and added protons. The defect's own images are removed by that model too, with static permittivities, and its cell is lined up with the clean stack at the far atoms. Each binding energy is calculated as a difference from the same line in a gas. A shift uses no measured value. The valence edge of monolayer MoS₂ is the lone sheet's, at the layer's middle in the clean stack, in each functional's own bands, and a crystal's includes spin–orbit coupling. Its distance from this cell's last filled level is our DFT code's, with r²SCAN's for PBEsol. A measurement from the Fermi level is higher by that level's height over the edge. Against measurements, this study's HSE06 values (r²SCAN's at metals) were off on average by 0.32 eV (28.4%) in 55 shifts of atoms at interfaces or defects (with the right sign in 50 of the 51 of 0.3 eV or more), 0.33 eV (12.1%) in 16 shifts between layers (with the right sign in 16 of the 16 of 0.3 eV or more) and 0.42 eV (42% of a typical shift of 1 eV) in 38 lines counted from another element's or from a metal's Fermi level. Our marks are 25% with nine right signs in ten for each of the first two groups, and 0.5 eV for the third. By those, the first misses. Without GeO₂'s values, whose miss led us to change Ge's PAW file, the first group was 0.29 eV (26.6%) off, and the first misses. 49 more measured values have no calculated one. A measured peak's assignment to a bonding is itself often inferred, and some were measured on another shell, as Ga's and Ge's 3d. As a test of the frozen core, HSE06's shifts between gas molecules were set against all-electron ΔSCF in PySCF: Hf 4f was, on average over 3 shifts, 0.29 eV (21%) too large. Each value is one atom's, in one small model, and atoms of one bonding differ by a few tenths of an eV in a glass. The core is frozen but for the hole."], "members": [{"member": "a vacancy of O (built at O160), 1.1 Å into the amorphous HfO₂ from interface 1: Hf69, 2.0 Å from the defect's centre, with bonds to five O and one S", "note": "With the defect in charge 0, the whole sheet has slid along the film, as only so small a cell allows; a neighbouring S has moved into the vacant site; S2 lies 2.4 Å from its own site in the clean stack; S2 has moved onto the site of O160; 5 bonds beyond the defect's own atoms have formed or broken, so the changes include a rearrangement of the stack.", "r²SCAN": 0.1, "PBEsol": 0.08}, {"member": "a vacancy of O (built at O160), 1.1 Å into the amorphous HfO₂ from interface 1: Hf75, 2.3 Å from the defect's centre, with bonds to five O and one S", "note": "With the defect in charge 0, the whole sheet has slid along the film, as only so small a cell allows; a neighbouring S has moved into the vacant site; S2 lies 2.4 Å from its own site in the clean stack; S2 has moved onto the site of O160; 5 bonds beyond the defect's own atoms have formed or broken, so the changes include a rearrangement of the stack.", "HSE06": 0.1, "r²SCAN": 0.1, "PBEsol": 0.07}, {"member": "a vacancy of O (built at O129), 4.2 Å into the amorphous HfO₂ from interface 1: Hf86, 2.0 Å from the defect's centre, with bonds to five O and one Hf", "HSE06": -0.54, "r²SCAN": -0.51}, {"member": "a vacancy of O (built at O172), 5.1 Å into the amorphous HfO₂ from interface 1: Hf93, 2.1 Å from the defect's centre, with bonds to six O", "r²SCAN": -0.71, "PBEsol": -0.59}]}, {"quantity": "the change that the defect makes in an atom's O 1s binding energy, in eV, with the defect in charge +2", "methods_and_checks": ["XPS binding energies by ΔSCF in VASP 6.6.1, with plane waves to 420 eV and PAW potentials, in the screened hybrid HSE06, the meta-GGA r²SCAN and the GGA PBEsol, each self-consistent. A binding energy is the total energy with one core electron taken from one atom, less the ground state's, with the atoms held. The valence electrons relax about the hole. The hole is spherical and has no spin, and the other core electrons are frozen, so there are no multiplets, spin–orbit splittings, satellites or widths. The structures were relaxed beforehand in our DFT code's HSE06 with D3(BJ). The runs have the one k-point (¼, ¼, ¼). The electron leaves the cell, and the hole's periodic images are removed by this study's own solution of Komsa and Pasquarello's model, with the layers' calculated optical permittivities. That leaves a lone hole at its nearest interface, with the thick layer on each side going on for ever, and with any layer of under 8.5 Å between them as it is. No layer has free carriers. That model has 0.9 Å of vacuum on each side of the monolayer, which best fitted the calculated potential about holes in such stacks. The defect has the lowest form that a search found near its site, from starts that were built by rule or proposed by learned potentials. It's named as it was built, and its bonds show what it became. Only a few of the added and near atoms have a hole. Most near ones were picked for a bond to an added atom or for the largest change of their potential in our DFT code, so they aren't typical. Each charge has the spin that a search for lower electronic states found in our DFT code, and keeps it with the hole. Of the charges that stayed at the defect, those given are up to three that HSE06 has lowest as the Fermi level crosses the gap of monolayer MoS₂, with the one at its top, and the neutral one of a bare O vacancy. None under −4 was tried, and those over +4 only for some impurities and added protons. The defect's own images are removed by that model too, with static permittivities, and its cell is lined up with the clean stack at the far atoms. Each binding energy is calculated as a difference from the same line in a gas, and put on an absolute scale by the measured O 1s at 539.9 eV in H₂O (as given in Huang, J. Chem. Theory Comput., 20, 7990, 2024). A shift uses no measured value. The valence edge of monolayer MoS₂ is the lone sheet's, at the layer's middle in the clean stack, in each functional's own bands, and a crystal's includes spin–orbit coupling. Its distance from this cell's last filled level is our DFT code's, with r²SCAN's for PBEsol. A measurement from the Fermi level is higher by that level's height over the edge. Against measurements, this study's HSE06 values (r²SCAN's at metals) were off on average by 0.32 eV (28.4%) in 55 shifts of atoms at interfaces or defects (with the right sign in 50 of the 51 of 0.3 eV or more), 0.33 eV (12.1%) in 16 shifts between layers (with the right sign in 16 of the 16 of 0.3 eV or more) and 0.42 eV (42% of a typical shift of 1 eV) in 38 lines counted from another element's or from a metal's Fermi level. Our marks are 25% with nine right signs in ten for each of the first two groups, and 0.5 eV for the third. By those, the first misses. Without GeO₂'s values, whose miss led us to change Ge's PAW file, the first group was 0.29 eV (26.6%) off, and the first misses. 49 more measured values have no calculated one. A measured peak's assignment to a bonding is itself often inferred, and some were measured on another shell, as Ga's and Ge's 3d. Of the shifts in the first two groups, O's 12 were 0.50 eV (32.1%) off. As a test of the frozen core, HSE06's shifts between gas molecules were set against all-electron ΔSCF in PySCF: O 1s was, on average over 15 shifts, 0.02 eV (1%) off. Each value is one atom's, in one small model, and atoms of one bonding differ by a few tenths of an eV in a glass. The core is frozen but for the hole."], "members": [{"member": "a vacancy of O (built at O124), 2.1 Å into the amorphous HfO₂ from interface 1: O157, 1.7 Å from the defect's centre, with bonds to two Hf", "note": "Going by the potential at this atom in our DFT code's HSE06, a cell of twice the area would add -0.11 eV to its line.", "HSE06": 0.28, "r²SCAN": 0.3, "PBEsol": 0.23}, {"member": "a vacancy of O (built at O124), 2.1 Å into the amorphous HfO₂ from interface 1: O178, 2.3 Å from the defect's centre, with bonds to three Hf", "HSE06": 1.1, "r²SCAN": 1.07, "PBEsol": 0.99}, {"member": "a vacancy of O (built at O124), 2.1 Å into the amorphous HfO₂ from interface 1: O180, 4.4 Å from the defect's centre, with bonds to five Hf", "HSE06": 0.42, "r²SCAN": 0.4, "PBEsol": 0.36}, {"member": "a vacancy of O (built at O166), 3.1 Å into the amorphous HfO₂ from interface 1: O129, 2.2 Å from the defect's centre, with bonds to three Hf", "HSE06": 0.91, "r²SCAN": 0.87, "PBEsol": 0.78}, {"member": "a vacancy of O (built at O166), 3.1 Å into the amorphous HfO₂ from interface 1: O160, 2.3 Å from the defect's centre, with bonds to two Hf", "HSE06": 1.04}, {"member": "a vacancy of O (built at O129), 4.2 Å into the amorphous HfO₂ from interface 1: O106, 4.6 Å from the defect's centre, with bonds to four Hf", "HSE06": 0.58, "PBEsol": 0.52}, {"member": "a vacancy of O (built at O129), 4.2 Å into the amorphous HfO₂ from interface 1: O166, 1.8 Å from the defect's centre, with bonds to three Hf", "HSE06": 1.25, "r²SCAN": 1.2, "PBEsol": 1.13}, {"member": "a vacancy of O (built at O172), 5.1 Å into the amorphous HfO₂ from interface 1: O102, 2.4 Å from the defect's centre, with bonds to three Hf", "note": "With the defect in charge +2, 9 bonds beyond the defect's own atoms have formed or broken, so the changes include a rearrangement of the stack."}, {"member": "a vacancy of O (built at O172), 5.1 Å into the amorphous HfO₂ from interface 1: O130, 4.4 Å from the defect's centre, with bonds to three Hf", "note": "With the defect in charge +2, 9 bonds beyond the defect's own atoms have formed or broken, so the changes include a rearrangement of the stack.", "r²SCAN": 0.9}, {"member": "a vacancy of O (built at O172), 5.1 Å into the amorphous HfO₂ from interface 1: O169, 1.9 Å from the defect's centre, with bonds to three Hf", "note": "With the defect in charge +2, 9 bonds beyond the defect's own atoms have formed or broken, so the changes include a rearrangement of the stack."}, {"member": "a vacancy of O (built at O159), 6.1 Å into the amorphous HfO₂ from interface 1: O104, 2.3 Å from the defect's centre, with bonds to five Hf", "note": "With the defect in charge +2, 10 bonds beyond the defect's own atoms have formed or broken, so the changes include a rearrangement of the stack.", "PBEsol": 0.4}, {"member": "a vacancy of O (built at O159), 6.1 Å into the amorphous HfO₂ from interface 1: O111, 4.2 Å from the defect's centre, with bonds to four Hf", "note": "With the defect in charge +2, 10 bonds beyond the defect's own atoms have formed or broken, so the changes include a rearrangement of the stack."}, {"member": "a vacancy of O (built at O159), 6.1 Å into the amorphous HfO₂ from interface 1: O130, 3.5 Å from the defect's centre, with bonds to three Hf", "note": "With the defect in charge +2, 10 bonds beyond the defect's own atoms have formed or broken, so the changes include a rearrangement of the stack."}]}, {"quantity": "the change that the defect makes in an atom's O 1s binding energy, in eV, with the defect in charge 0", "methods_and_checks": ["XPS binding energies by ΔSCF in VASP 6.6.1, with plane waves to 420 eV and PAW potentials, in the screened hybrid HSE06, the meta-GGA r²SCAN and the GGA PBEsol, each self-consistent. A binding energy is the total energy with one core electron taken from one atom, less the ground state's, with the atoms held. The valence electrons relax about the hole. The hole is spherical and has no spin, and the other core electrons are frozen, so there are no multiplets, spin–orbit splittings, satellites or widths. The structures were relaxed beforehand in our DFT code's HSE06 with D3(BJ). The runs have the one k-point (¼, ¼, ¼). The electron leaves the cell, and the hole's periodic images are removed by this study's own solution of Komsa and Pasquarello's model, with the layers' calculated optical permittivities. That leaves a lone hole at its nearest interface, with the thick layer on each side going on for ever, and with any layer of under 8.5 Å between them as it is. No layer has free carriers. That model has 0.9 Å of vacuum on each side of the monolayer, which best fitted the calculated potential about holes in such stacks. The defect has the lowest form that a search found near its site, from starts that were built by rule or proposed by learned potentials. It's named as it was built, and its bonds show what it became. Only a few of the added and near atoms have a hole. Most near ones were picked for a bond to an added atom or for the largest change of their potential in our DFT code, so they aren't typical. Each charge has the spin that a search for lower electronic states found in our DFT code, and keeps it with the hole. Of the charges that stayed at the defect, those given are up to three that HSE06 has lowest as the Fermi level crosses the gap of monolayer MoS₂, with the one at its top, and the neutral one of a bare O vacancy. None under −4 was tried, and those over +4 only for some impurities and added protons. The defect's own images are removed by that model too, with static permittivities, and its cell is lined up with the clean stack at the far atoms. Each binding energy is calculated as a difference from the same line in a gas, and put on an absolute scale by the measured O 1s at 539.9 eV in H₂O (as given in Huang, J. Chem. Theory Comput., 20, 7990, 2024). A shift uses no measured value. The valence edge of monolayer MoS₂ is the lone sheet's, at the layer's middle in the clean stack, in each functional's own bands, and a crystal's includes spin–orbit coupling. Its distance from this cell's last filled level is our DFT code's, with r²SCAN's for PBEsol. A measurement from the Fermi level is higher by that level's height over the edge. Against measurements, this study's HSE06 values (r²SCAN's at metals) were off on average by 0.32 eV (28.4%) in 55 shifts of atoms at interfaces or defects (with the right sign in 50 of the 51 of 0.3 eV or more), 0.33 eV (12.1%) in 16 shifts between layers (with the right sign in 16 of the 16 of 0.3 eV or more) and 0.42 eV (42% of a typical shift of 1 eV) in 38 lines counted from another element's or from a metal's Fermi level. Our marks are 25% with nine right signs in ten for each of the first two groups, and 0.5 eV for the third. By those, the first misses. Without GeO₂'s values, whose miss led us to change Ge's PAW file, the first group was 0.29 eV (26.6%) off, and the first misses. 49 more measured values have no calculated one. A measured peak's assignment to a bonding is itself often inferred, and some were measured on another shell, as Ga's and Ge's 3d. Of the shifts in the first two groups, O's 12 were 0.50 eV (32.1%) off. As a test of the frozen core, HSE06's shifts between gas molecules were set against all-electron ΔSCF in PySCF: O 1s was, on average over 15 shifts, 0.02 eV (1%) off. Each value is one atom's, in one small model, and atoms of one bonding differ by a few tenths of an eV in a glass. The core is frozen but for the hole."], "members": [{"member": "a vacancy of O (built at O129), 4.2 Å into the amorphous HfO₂ from interface 1: O106, 5.0 Å from the defect's centre, with bonds to three Hf", "HSE06": 0.01, "r²SCAN": 0.0, "PBEsol": 0.01}, {"member": "a vacancy of O (built at O129), 4.2 Å into the amorphous HfO₂ from interface 1: O166, 2.1 Å from the defect's centre, with bonds to three Hf", "HSE06": 0.36, "r²SCAN": 0.34, "PBEsol": 0.33}, {"member": "a vacancy of O (built at O172), 5.1 Å into the amorphous HfO₂ from interface 1: O102, 2.5 Å from the defect's centre, with bonds to three Hf", "HSE06": 0.04, "r²SCAN": 0.05, "PBEsol": 0.06}, {"member": "a vacancy of O (built at O172), 5.1 Å into the amorphous HfO₂ from interface 1: O130, 4.7 Å from the defect's centre, with bonds to two Hf", "HSE06": -0.02, "r²SCAN": -0.01, "PBEsol": 0.0}, {"member": "a vacancy of O (built at O172), 5.1 Å into the amorphous HfO₂ from interface 1: O169, 2.3 Å from the defect's centre, with bonds to four Hf", "HSE06": 0.04, "r²SCAN": 0.05, "PBEsol": 0.06}], "agreement": {"margin": 0.1, "all methods": {"on_each_member's_sign": {"agree": 1, "disagree": 0, "too_close_to_tell": 4}, "on_each_pair's_order": {"agree": 4, "disagree": 0, "too_close_to_tell": 6}}, "r²SCAN against HSE06": {"on_each_member's_sign": {"agree": 1, "disagree": 0, "too_close_to_tell": 4}, "on_each_pair's_order": {"agree": 4, "disagree": 0, "too_close_to_tell": 6}, "mean_difference": 0.0, "mean_absolute_difference_as_percent_of_the_mean_size": null, "mean_absolute_difference_in_changes_between_members_as_percent_of_their_mean_size": 10.1}, "PBEsol against HSE06": {"on_each_member's_sign": {"agree": 1, "disagree": 0, "too_close_to_tell": 4}, "on_each_pair's_order": {"agree": 4, "disagree": 0, "too_close_to_tell": 6}, "mean_difference": 0.006, "mean_absolute_difference_as_percent_of_the_mean_size": null, "mean_absolute_difference_in_changes_between_members_as_percent_of_their_mean_size": 15.2}}}]}